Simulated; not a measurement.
{"formula": "TlRa2BiO6", "space_group": "I4/m", "property": "relaxed structure and formation energy", "method": {"name": "r²SCAN", "program": "dft", "known_error": "On oxides and halides in our tests, it missed measured formation enthalpies by 0.07 eV per atom and volumes by 1% on average."}, "notes": ["A learned potential took the relaxation's first steps, and DFT finished it. No distortion of lower symmetry was looked for, except any that an order of spins or orbitals brings, so the crystal may be unstable against one.", "The values with spin–orbit coupling rest on a further run, with no atom moved. All the others leave it out. In our tests on four compounds of Pb, formation energies lay 0.12 eV per atom below measured enthalpies on average without the coupling, and 0.03 below with it.", "The hull is built from a list of measured and predicted phases of these elements, in the same method. Most of those were relaxed by a learned potential and then loosely by DFT, which in a few left the potential's cell as it was.", "Without spin–orbit coupling, which lowers free atoms of Tl, Pb, Bi and Po, the cohesive energy is too high.", "A label such as O1 counts that element's sites, in the structure's order.", "Nearly all the compounds of Ra from which the hull is built are copies of like elements' compounds, so a missing competing phase is likelier than usual.", "Radium has no stable isotope, so this crystal is radioactive."], "caution": "Some of these results are doubtful; see the notes after them.", "values": {"formation_energy_eV_per_atom": -1.797, "energy_above_hull_meV_per_atom": 0, "cohesive_energy_eV_per_atom": 4.23, "band_gap_eV": 0.12, "gap_is_direct": true, "least_direct_gap_eV": 0.12, "density_g_per_cm3": 9.73, "volume_Å3_per_atom": 16.41, "magnetic_order": "none", "formation_energy_with_spin_orbit_eV_per_atom": -1.738, "band_gap_with_spin_orbit_eV": 0.09, "least_direct_gap_with_spin_orbit_eV": 0.09, "dimensions_of_bonding": 3, "is_polar": false, "nearest_neighbours_Å": {"Bi–O": 2.1, "Tl–O": 2.23, "Ra–O": 2.9}, "neighbours": {"Tl": "6 O (4 at 2.23 and 2 at 2.29 Å) [TlO₆ octahedron]", "Ra": "12 O (4 at 2.90, 4 at 3.06 and 4 at 3.27 Å) [RaO₁₂ cuboctahedron]", "Bi": "6 O (2 at 2.10 and 4 at 2.12 Å) [BiO₆ octahedron]", "O1": "1 Bi at 2.10 Å, 1 Tl at 2.29 Å (Bi–O–Tl 180°) and 4 Ra at 3.06 Å", "O2": "1 Bi at 2.12 Å, 1 Tl at 2.23 Å (Bi–O–Tl 166°) and 4 Ra (2 at 2.90 and 2 at 3.27 Å)"}, "shortest_distances_of_other_pairs_Å": {"Tl–Ra": 3.76, "Ra–Bi": 3.76}, "lowest_mixture_of_other_formulas": [{"formula": "RaBiO3", "space_group": "R-3", "share_of_atoms": 0.5, "formation_energy_eV_per_atom": -1.94, "structure_is_by_analogy": true}, {"formula": "Tl2Ra2O5", "space_group": "Pnma", "share_of_atoms": 0.225, "formation_energy_eV_per_atom": -1.696, "structure_is_by_analogy": true}, {"formula": "RaO2", "space_group": "I4/mmm", "share_of_atoms": 0.15, "formation_energy_eV_per_atom": -1.966, "structure_is_by_analogy": true}, {"formula": "Tl2O3", "space_group": "Ia-3", "share_of_atoms": 0.125, "formation_energy_eV_per_atom": -0.783, "structure_is_from": "the Materials Project"}], "energy_above_that_mixture_meV_per_atom": -52}, "structure": {"cell": {"a": 6.111, "c": 8.788}, "sites": [["Tl", "2a", 0, 0, 0], ["Ra", "4d", 0, 0.5, 0.25], ["Bi", "2b", 0, 0, 0.5], ["O", "4e", 0, 0, 0.2605], ["O", "8h", 0.2264, 0.2868, 0]], "relaxed_in": "r²SCAN", "before_relaxation": {"source": "a guess, made by putting other elements into another crystal's structure, with its cell estimated from like compounds, by learned potentials and a fit to DFT's volumes", "space_group": "P-1", "cell": {"a": 6.154, "b": 6.174, "c": 6.183, "alpha": 60.21, "beta": 89.9, "gamma": 60.38}, "sites": [["Tl", "1a", 0, 0, 0], ["Ra", "2i", 0.2477, 0.5022, 0.7467], ["Bi", "1f", 0.5, 0, 0.5], ["O", "2i", 0.2178, 0.0058, 0.2921], ["O", "2i", 0.2404, 0.4829, 0.29], ["O", "2i", 0.3149, 0.9556, 0.7986]]}}, "notes_on_the_results": {"notes": ["With a gap as narrow as this crystal's, r²SCAN can put the wrong valley lowest, as it does in Ge.", "The crystal's relaxation began in space group P-1 with 10 atoms in the primitive cell, and ended within 0.03 Å of the higher symmetry of space group I4/m.", "Through its 6 O, Tl shares faces with 8 Ra, and corners with 6 Bi. Through its 12 O, Ra shares faces with 4 Tl, 6 Ra and 4 Bi, and corners with 12 Ra. Through its 6 O, Bi shares faces with 8 Ra, and corners with 6 Tl.", "The formation energy is relative to hcp Tl, bcc Ra, rhombohedral Bi and O₂ molecules.", "Another structure of this formula, one built by analogy with a form of TlBa₂BiO₆, in space group P-1, is level with the crystal, and has nearly the same volume.", "No moments survive from a start with parallel spins.", "The band gap is direct, at a point near k = (0, 0, 0.07). Here k is in the reciprocal axes of the conventional cell.", "Spin–orbit coupling changes the gap by at most a third, and on average narrows the direct gaps by under a third of the least one, so the bands are taken not to be inverted by it.", "In r²SCAN, a gap as narrow as this crystal's is often half the real one, or less."]}, "run_times": {"relaxation_and_ground_state": ["The learned potential PET-MAD, first guess at the structure, which DFT may not use (10 atoms): 10 s on 4 vCPUs (AMD EPYC).", "r²SCAN single point, 4 runs (10 atoms): from 11 s (4×4×4 k-mesh, light settings) to 65 s (60 k-points, spin-polarised) on 4 vCPUs (Intel Xeon), summing to 2.0 min.", "r²SCAN relaxation, 2 runs (10 atoms): 24 s (6×6×6 k-mesh, 2 steps) and 98 s (5×5×5 k-mesh, 18 steps) on 16 vCPUs (Intel Xeon).", "r²SCAN single point with band energies (10 atoms, 5×5×5 k-mesh, bands at 421 k-points): 19 s on 16 vCPUs (Intel Xeon).", "r²SCAN single point with band energies, 2 runs (10 atoms, 5×5×5 k-mesh): 32 s (bands at 45 k-points) and 40 s (bands at 30 k-points) on 4 vCPUs (Intel Xeon).", "r²SCAN+SOC single point with band energies, 2 runs (10 atoms, 4×4×4 k-mesh): 43 s (bands at 14 k-points) and 5.0 min (with a search for the band edges over many further k-points) on 16 vCPUs (Intel Xeon).", "Together these used 2.4 vCPU-hours."]}}